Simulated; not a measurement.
{"formula": "EuPdZn", "space_group": "Pnma", "property": "orbital make-up of the electronic states", "method": {"name": "r²SCAN, with Löwdin's projections of the states", "program": "our DFT code", "known_error": "In our tests on 61 crystals, our DFT code and VASP agreed within 0.05 eV on a centre and 1 point on a share nine times in ten, but another choice of orbitals often changes a share by 10 to 60% of itself, and typically moves a centre by 0.1 eV, or by 0.3 for an early metal's d and 0.7 for a metal's p."}, "notes": ["Our DFT code projects the states on free atoms' orbitals, made orthogonal by Löwdin's method, and our own script averages over energy, so counts and shares are approximate.", "A shell's centre is the mean energy of the middle 80% of its filled states, over all its element's atoms, and its marks are the means around their 10% and 90% points. Its count includes its share of the bonds, so a formally empty shell has one too.", "In our tests against measurement (in arXiv:1505.05245 and arXiv:2007.11150), r²SCAN put the d states of Zn and Cd 1.6 to 3.2 eV too high.", "Energies are from the Fermi level, and states are counted down to −12 eV, or −17 for Eu 5d and Zn 3d. A shell may have gaps between its marks, so its centre is a mean and needn't be a level. Weight in a distant band can pull a mark far out, and the centre too.", "Densities of states are of both spins, and are converged to about 5%, except beside narrow peaks and in dips. Those at the Fermi level are averaged over about 0.1 eV, so beside a steep edge they take in its tail.", "The rest of the states lies in shells that aren't named, such as most elements' outer s, or in no orbital, as between the atoms. Most metals' empty p shells aren't projected on, so their neighbours' counts and shares take in part of that weight.", "The d shell of Eu is wide enough to take in part of the neighbours' states, so its weight in the filled states and at the Fermi level can be too high.", "These states are calculated without spin–orbit coupling, which would split Eu 4f.", "The remaining notes are on the crystal's structure and ground state.", "r²SCAN puts Eu's filled 4f levels too high, which narrows the gap of a compound of divalent Eu or closes it, and its volume can be 5% too small.", "r²SCAN can choose the wrong magnetic order in a metal."], "caution": "The crystal's structure or ground state is in some doubt; see the notes after the results.", "values": {"filled_shells": {"Eu 5d": {"electrons_per_atom": 1.9, "centre_eV": -2.58, "lower_mark_eV": -5.5, "upper_mark_eV": -0.4}, "Eu 4f": {"electrons_per_atom": 6.8, "centre_eV": -0.4, "lower_mark_eV": -0.6, "upper_mark_eV": -0.3}, "Pd 4d": {"electrons_per_atom": 9.4, "centre_eV": -3.13, "lower_mark_eV": -4.1, "upper_mark_eV": -2.4}, "Zn 3d": {"electrons_per_atom": 10.0, "centre_eV": -7.38, "lower_mark_eV": -7.5, "upper_mark_eV": -7.3}}, "states_at_the_fermi_level_per_eV_per_atom": 0.57, "mean_states_per_eV_per_atom_in_ranges_from_the_fermi_level": {"−1.5 to 0 eV": 1.83, "−0.3 to 0 eV": 0.79, "0 to 0.3 eV": 0.57, "0 to 1.5 eV": 0.62}, "shares_at_the_fermi_level_percent": {"Eu 5d": 35, "Eu 4f": 27, "Pd 4d": 8, "the rest": 30}, "states_at_the_fermi_level_per_eV_per_atom_of_its_element": {"Eu 5d": 0.6, "Eu 4f": 0.46, "Pd 4d": 0.13, "Zn 3d": 0.006}}, "structure": {"cell": {"a": 7.238, "b": 4.476, "c": 7.76}, "sites": [["Eu", "4c", 0.0123, 0.25, 0.1955], ["Pd", "4c", 0.296, 0.25, 0.9015], ["Zn", "4c", 0.1694, 0.25, 0.5787]], "relaxed_in": "r²SCAN", "starting_structure": "a calculated one from the Materials Project"}, "ground_state": {"method": "r²SCAN", "program": "our DFT code", "energy_above_hull_meV_per_atom": 0, "magnetic_order": "ferromagnetic"}, "notes_on_the_results": {"notes": ["Within 1.5 eV of the Fermi level the density of states, per eV and atom and averaged over about 0.1 eV, is highest (8.76) at −0.40 eV. It stays above half of that from −0.53 to −0.28 eV. Within 1.5 eV of the Fermi level it is lowest (0.34) at −1.40 eV.", "The remaining notes are on the crystal's structure and ground state.", "Learned potentials relaxed some other structures of this formula and put them higher, and DFT didn't calculate them, so one may still be lower."]}, "run_times": {"this_property": ["Our DFT code, r²SCAN single point with density of states (12 atoms, 200 k-points, 1,215-point k-mesh for the density of states, spin-polarised): 1.9 min on 16 vCPUs (AMD EPYC)."]}}